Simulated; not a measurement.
{"formula": "Ti2Ni3In2", "space_group": "R-3m", "property": "magnetic ground state among collinear orders", "method": {"name": "r²SCAN", "program": "dft", "known_error": "On metals of V to Ni other than oxides and halides in our tests, it told rightly whether a magnet has a net moment or is an antiferromagnet in 82 of 96, made strong magnets' net moments 14% too large on average, and gave moments to 13 of 22 that have no magnetic order. Its competing phases and elements may have used any of our builds. Put on one zero, their energies agreed within 0.13 meV per atom in nine of ten, but about one magnetic run in fifty ended in another state."}, "notes": ["The moments are spins alone, and a site's is that within a sphere whose radius is about 0.4 of its atom's shortest bond.", "A label such as Ni1 counts that element's sites, in the structure's order.", "Plain r²SCAN's moments in the antiferromagnetic metals that we tested were about right where the measured ones are large, but 1 to 2 μB too high where those are about 2 μB or less. Plain r²SCAN also gives moments, small or large, to many metals that have no magnetic order."], "caution": "Some of these results are doubtful; see the notes after them.", "values": {"magnetic_order": "antiferromagnetic", "kind_of_order_is_decided_in_this_method": true, "net_moment_μB_per_formula_unit": 0.0, "site_moments_μB": {"Ti": [0.25, -0.25], "Ni1": [0.74, -0.74], "Ni2": [0.1, -0.1]}, "list_of_orders": [{"order": "the ground state's order (spins opposed in none of the Ni1–Ni1 pairs at 4.26 Å, all of the Ti–Ti pairs at 5.12 Å, none of the Ni1–Ni1 pairs at 7.38 Å and all at 7.41 Å)", "energy_meV_per_magnetic_atom": -33}, {"order": "spins opposed in 2/3 of the Ni1–Ni1 pairs at 4.26 Å, 2/3 at 7.38 Å and 1/3 at 7.41 Å (0.1 μB on Ti)", "energy_meV_per_magnetic_atom": -11.4}, {"order": "parallel spins", "energy_meV_per_magnetic_atom": 0}]}, "structure": {"cell": {"a": 4.263, "c": 20.914}, "sites": [["Ti", "6c", 0, 0, 0.3781], ["Ni", "3a", 0, 0, 0], ["Ni", "6c", 0, 0, 0.2635], ["In", "6c", 0, 0, 0.1287]], "relaxed_in": "r²SCAN", "starting_structure": "a calculated one from the Alexandria database"}, "ground_state": {"method": "r²SCAN", "program": "dft", "energy_above_hull_meV_per_atom": 71}, "notes_on_the_results": {"notes": ["By their coarse meshes of k-points, the list's energies can be several meV off.", "Spins are parallel out to 4.26 Å, and opposed in half of the Ni1–Ni1 pairs at 7.39 Å and in half at 8.53 Å. The spins form alternating (001) layers, 7.0 Å apart.", "This is the lowest state found from 11 collinear starts. The list's distances and energies, per magnetic atom, are from rougher runs with fewer k-points, on the structure relaxed from parallel spins. With the two compared states relaxed and with the full k-points, this state lies 33 meV per magnetic atom below parallel spins. The list leaves out further states, from +1.4 up. The atoms that count as magnetic here are 1/3 of the Ni."]}}